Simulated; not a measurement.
{"material": "amorphous Si₅₁B₂₅Zr₂₄ oxynitride with 24% N", "nominal_atomic_percent": {"B": 9.35, "N": 15.03, "O": 47.58, "Si": 19.07, "Zr": 8.97}, "how_its_cells_were_made": "The learned potential PET-MAD-S 1.6 cooled 6 melts of about 98 atoms (starting temperature 4100 to 4400 K) at 110 to 120 K/ps, with its pressure corrected to DFT's, to 45% of their starting temperature, and then to 300 K in a few ps. VASP, in r²SCAN+rVV10 without spin, then relaxed each glass's atoms and volume at 0 K. Springs kept the hot anions from pairing. So fast a quench leaves more disorder than a real glass has, and the composition may really crystallise or unmix.", "caution": "Some of these results are doubtful; see the notes after them.", "cell": "Number 4 of 6. One cell's values scatter about the glass's.", "atoms_in_the_cell": {"B": 10, "N": 14, "O": 46, "Si": 18, "Zr": 8}, "structure": {"method": "A learned potential's quench, last relaxed in r²SCAN+rVV10 by our DFT code.", "cubic_cell_side_angstrom": 10.767, "positions_angstrom": {"B": [[7.68, 2.28, 1.26], [6.76, 1.99, 7.19], [5.58, 9.06, 3.41], [7.18, 4.63, 0.41], [3.72, 2.38, 1.81], [9.66, 5.38, 0.85], [8.78, 2.65, 8.34], [7.72, 10.63, 6.51], [0.09, 2.04, 4.69], [8.95, 3.37, 5.86]], "N": [[5.14, 10.02, 2.7], [1.37, 3.31, 7.77], [3.23, 3.3, 6.22], [8.59, 9.92, 9.64], [6.1, 8.12, 4.25], [9.87, 2.61, 9.3], [0.83, 1.15, 5.77], [7.03, 1.05, 6.12], [8.48, 5.15, 0.44], [1.57, 9.24, 6.27], [10.47, 5.5, 8.76], [0.39, 7.24, 3.55], [9.24, 3.66, 7.27], [6.01, 5.5, 0.22]], "O": [[7.85, 3.95, 5.3], [4.48, 3.41, 1.53], [9.9, 6.37, 5.65], [7.28, 6.73, 5.76], [3.01, 9.42, 8.64], [5.33, 2.87, 4.49], [6.38, 0.01, 0.42], [2.27, 10.61, 3.91], [10.05, 4.68, 3.55], [2.4, 5.18, 2.4], [0.27, 9.86, 8.63], [9.0, 10.62, 7.02], [0.29, 0.57, 0.39], [5.78, 2.93, 7.11], [0.22, 1.64, 3.28], [5.11, 5.15, 5.83], [7.6, 2.01, 8.32], [5.74, 9.76, 8.93], [0.43, 3.01, 0.89], [1.12, 9.18, 1.88], [3.52, 5.62, 7.74], [2.56, 2.45, 2.57], [0.94, 3.26, 4.85], [9.32, 8.04, 7.73], [4.05, 9.6, 0.18], [7.0, 3.27, 0.6], [3.84, 1.06, 1.3], [7.16, 6.4, 8.65], [9.46, 2.35, 5.04], [4.74, 7.43, 9.51], [1.4, 5.41, 6.34], [7.1, 9.41, 6.46], [1.31, 7.51, 8.07], [6.9, 8.16, 10.66], [8.8, 1.66, 0.79], [5.12, 7.67, 6.85], [3.2, 6.95, 5.34], [10.65, 9.82, 4.28], [2.04, 6.21, 10.31], [8.43, 6.74, 3.42], [7.26, 1.87, 2.49], [0.12, 7.78, 10.43], [9.4, 9.04, 2.06], [3.76, 7.15, 1.62], [6.06, 5.57, 3.29], [0.09, 5.58, 1.29]], "Si": [[9.43, 9.59, 8.19], [4.36, 9.01, 9.45], [0.77, 6.65, 9.4], [2.45, 4.53, 7.19], [6.95, 9.7, 10.07], [9.84, 6.18, 4.02], [10.69, 8.8, 3.02], [1.2, 10.41, 5.14], [6.36, 8.12, 5.95], [1.69, 2.55, 6.18], [4.86, 3.53, 5.88], [4.23, 6.36, 6.44], [4.93, 10.56, 1.16], [6.97, 6.62, 4.06], [10.21, 2.01, 0.1], [1.59, 9.13, 7.93], [10.63, 3.86, 8.34], [6.22, 6.83, 9.94]], "Zr": [[7.18, 2.25, 4.37], [1.64, 0.64, 2.26], [10.1, 9.5, 0.27], [1.25, 7.21, 5.64], [1.84, 6.92, 1.43], [4.68, 5.39, 1.84], [0.9, 3.88, 2.65], [8.77, 6.16, 7.49]]}}, "density": {"method": "The volume that VASP's r²SCAN+rVV10 gave after the learned potential's quench.", "known_error": "It was 4% from the measured density (root mean square) in 45 oxide glasses and dense films.", "g_per_cm3": 3.03}, "thermal_conductivity": {"method": "Calculated by the harmonic theory of Allen and Feldman, in r²SCAN+rVV10 without spin, by our plane-wave PAW DFT code. That relaxed the cell's atoms again at its volume, to 0.003 eV/Å, and found its force constants by perturbation theory, at 500 eV and Γ. They were interpolated to 4×4×4 wavevectors, with the long-ranged forces of the Born charges. A mode's diffusivity sums its couplings to the others by the heat flux, and we gave that sum's delta function a Gaussian's standard deviation of 1.7 meV, which is four spacings of the lower half of the modes. The modes have Bose–Einstein statistics, and the structure is frozen at every temperature. Anharmonicity, the long free paths of sound waves, any electrons' heat and a film's interfaces are left out.", "known_error": "It usually reads low, and it failed its check on films. For about 55 bulk oxide glasses at room temperature, it gave a median 0.8 of the measured value, and 0.65 to 1.1 for eight in ten. About a quarter of those were measured as diffusivities, which we multiplied by our own heat capacities. For 19 oxide and nitride films the median was 0.8 too, but that range was 0.5 to 1.6, and it predicted the changes between one laboratory's films no better than assuming none. In–Zn and In–Ga–Zn oxides read 0.45 to 0.75, and no oxide of Hf or Zr could be checked. Other temperatures are nearly unchecked, and the cold values can be much lower still, as Si₃N₄'s was at 100 K.", "at_300_k_w_per_m_k": 0.691, "along_x_y_and_z_at_300_k_w_per_m_k": [0.787, 0.654, 0.632], "by_temperature_w_per_m_k": {"100 K": 0.339, "150 K": 0.468, "200 K": 0.563, "250 K": 0.635, "300 K": 0.691, "400 K": 0.77, "500 K": 0.82, "600 K": 0.853}}, "dielectric_response": {"method": "Perturbation theory in r²SCAN+rVV10 by our DFT code, on a shifted 2×2×2 mesh, with the ions' part from the harmonic modes at Γ. One soft mode can dominate that part in a cell.", "known_error": "These weren't themselves checked against measurements. In 356 oxide cells both constants were a median 2% above those of a method in VASP, whose static constant erred by about 25% against measured oxides. That one was 1.6 to 1.8 times too high for five of nine films with much La or Zr, and only 0.4 to 0.6 of the four highest measured constants, those of Nb₂O₅, SrTa₂O₆, LaLuO₃ and a bismuth borate.", "electronic_dielectric_constant": 3.06, "static_dielectric_constant": 7.36, "mean_born_charges_e": {"B": 2.19, "N": -2.17, "O": -1.89, "Si": 3.31, "Zr": 4.47}}, "notes_on_the_results": {"caution": ["In this cell, as last relaxed in r²SCAN+rVV10 by our DFT code, boron has only two neighbours within 2 Å at 2 of 10 sites. The learned potential's fast quench often leaves such atoms, which a real glass needn't have. In r²SCAN+rVV10, cells with them typically have a harmonic mode at 1,800 to 2,100 cm⁻¹, which cells without them lack."]}, "run_times": ["r²SCAN+rVV10 relaxation, perturbation theory with a field and Allen–Feldman sums in our DFT code (96 atoms): 418 s on 16 vCPUs (AMD EPYC)."]}